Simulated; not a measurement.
{"formula": "KCaHoBr6", "space_group": "P-31c", "property": "refractive index and optical absorption", "method": {"name": "r²SCAN+rVV10 by independent particles, moved to HSE06's gap, without excitons, local fields, phonons or spin–orbit coupling", "program": "our DFT code", "known_error": "We have no test with 4f electrons held in the core, and in our tests on 54 other crystals with direct gaps over 1.2 eV, it missed the refractive index measured below the gap by 3% on average."}, "notes": ["The 4f electrons of Ho are held in the core, so every transition from or to them is missing, and the real crystal can absorb light below these onsets.", "The onsets rest on HSE06's gap, which is too narrow in such halides, and leave out excitons, which lower a real edge and so take back part of that error. In our tests on five, that gap lay from 1.5 eV under the measured edge of absorption to 0.3 above it.", "The remaining notes are on the crystal's structure and ground state.", "Ho is calculated as trivalent, with its 4f electrons held in the core, so their moment and levels are left out. Its PAW file is pslibrary's, regenerated with an added f projector that was set by agreement with VASP.", "The gap in r²SCAN+rVV10 is usually too narrow, but the 4f levels that are left out, above all Pr's and Tb's, can really lie inside a wide gap, and make the real one narrower still."], "structure": {"cell": {"a": 7.321, "c": 13.61}, "sites": [["K", "2b", 0, 0, 0], ["Ca", "2c", "1/3", "2/3", 0.25], ["Ho", "2d", "2/3", "1/3", 0.25], ["Br", "12i", 0.0106, 0.373, 0.6316]], "relaxed_in": "r²SCAN+rVV10", "starting_structure": "a calculated one from the Alexandria database"}, "values": {"refractive_index_at_long_wavelengths": 1.74, "electronic_permittivity": 3.03, "refractive_index_at_589_nm": 1.77, "refractive_index_at_589_nm_by_polarisation": {"across c": 1.78, "along c": 1.76}, "birefringence_at_long_wavelengths": 0.011, "birefringence_at_589_nm": 0.012, "abbe_number": 33, "onset_of_direct_absorption_at_1_per_μm_eV": 5.88, "onset_above_band_gap_eV": 0.08, "onset_of_direct_absorption_at_10_per_μm_eV": 5.98, "direct_absorption_at_589_nm_per_μm": 0, "efficiency_of_an_ideal_solar_cell_0.5_μm_thick_by_direct_absorption_percent": 0.0}, "ground_state": {"method": "r²SCAN+rVV10", "program": "our DFT code", "energy_above_hull_meV_per_atom": 9, "magnetic_order_without_4f_moments": "none"}, "notes_on_the_results": {"notes": ["Every transition is moved up by 0.77 eV, which makes the least direct gap 5.84 eV, as in HSE06. The band gap in HSE06 is 5.80 eV, and without phonons nothing is absorbed between the two.", "The transition across r²SCAN+rVV10's least direct gap, at M, is forbidden or nearly so: its Kane energy 2|p|²/m is under 0.01 eV. The first transition at that point whose mean Kane energy is 1 eV or more lies 0.43 eV higher.", "The polarisations' onsets lie close together: their spread, from where one reaches 1 per μm to where all do, is 0.03 eV.", "Up to 13 eV, the mean ε₂, smoothed by 0.1 eV, has peaks of 4.5 at 6.5 eV, 3.3 at 7.6 eV and 4.6 at 8.5 eV."]}, "run_times": {"this_property": ["Our DFT code, HSE06 single point with band energies (18 atoms, 12 k-points, bands at 4 k-points): 4.2 min on 16 vCPUs (Intel Xeon).", "Our DFT code, r²SCAN+rVV10 single point with independent-particle optics (18 atoms, 32 k-points, 200 bands, k·p interpolation between the k-points): 2.9 min on 4 vCPUs (Intel Xeon).", "Our DFT code, r²SCAN+rVV10 single point with independent-particle optics (18 atoms, 32 k-points, 1 k-point for the optics, 78 empty bands): 70 s on 4 vCPUs (Intel Xeon).", "Together these used 83 vCPU-minutes."]}}